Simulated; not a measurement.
{"formula": "La3Mn2Sb3O14", "space_group": "R-3m", "property": "magnetocrystalline anisotropy and orbital moments", "method": {"name": "r²SCAN with spin–orbit coupling, in the projected form, by second variation", "program": "dft", "known_error": "On insulators with first-row d³ or high-spin d⁵ ions in our tests, it missed the measured anisotropy by up to 0.35 meV per magnetic atom. On eight of those in the DFT code, second variation missed by up to 0.13 meV, which was half of that crystal's measured value, and gave the wrong sign for one with a tiny anisotropy. r²SCAN has no unique form for spins that can tilt. On 60 random magnets with small cells, in the DFT code but with older PAW data and coarser k-meshes, the spin–orbit part in its multicollinear form, which we trust less, differed from the projected form's by a median of 21%, and had the other sign for 6. In the projected form, second variation came within 10% of self-consistent runs for 56 of the 58 of those that had both."}, "notes": ["These values belong to the calculated collinear order, which may well not be the real one, and another order would have others.", "The anisotropy is for 0 K, and includes the dipolar energy.", "The remaining notes are on the crystal's structure and ground state.", "In our tests on oxides of divalent Mn or Ni, the gap in r²SCAN with a U was mostly too narrow, by up to 1.8 eV.", "r²SCAN+U can choose the wrong magnetic order, or give one to a crystal that really has none."], "caution": "Some of these results are doubtful; see the notes after them.", "values": {"anisotropy_constant_MJ_per_m3": 0.048, "anisotropy_energy_meV_per_magnetic_atom": 0.044, "easy_axis": "c", "direction_is_clear_of_the_known_error": false}, "structure": {"cell": {"a": 7.566, "c": 17.813}, "sites": [["La", "9d", 0.5, 0, 0.5], ["Mn", "3a", 0, 0, 0], ["Mn", "3b", 0, 0, 0.5], ["Sb", "9e", 0.5, 0, 0], ["O", "6c", 0, 0, 0.1131], ["O", "18h", 0.1312, 0.8688, 0.6852], ["O", "18h", 0.1472, 0.8528, 0.4415]], "relaxed_in": "r²SCAN+U (U = 1.7 eV on Mn)", "starting_structure": "a calculated one from the Materials Project"}, "ground_state": {"method": "r²SCAN+U", "program": "dft", "energy_above_hull_meV_per_atom": 0, "magnetic_order": "ferrimagnetic", "kind_of_order_is_decided_in_this_method": false}, "notes_on_the_results": {"notes": ["In the calculated order, spins are opposed in all of the Mn1–Mn2 pairs at 5.28 Å and in none of the Mn1–Mn1 pairs at 7.37 Å. An element's sites are numbered as they come in the structure. The real crystal's pattern can be another.", "Spin–orbit coupling is added to the collinear state by second variation. In r²SCAN the spin moments within atomic spheres are Mn1 4.05, Mn2 −4.24 μB. This calculation leaves out the U, so its moments and gap differ from the ground state's. Without spin–orbit coupling, and on a rough k-mesh, the gap is about 1.1 eV.", "The easy axis comes out as c. Spins at right angles to it, along a, cost 0.044 meV per magnetic atom more, so K = 0.048 MJ/m³. K is less than semilocal functionals usually miss by in an insulator, so which direction is easier isn't settled.", "In meV per magnetic atom, the energy along a less that along c is made of +0.0378 from spin–orbit coupling in second variation and +0.0062 from the dipolar fields between the atoms (without a sample's shape). Half the change in each element's spin–orbit energy is La +0.0137, Mn +0.0099, Sb +0.0176, O −0.0031. That splits what two elements cause together equally between them, and would add up to the first part if second order were exact.", "Orbital moments projected on orthogonalised (Löwdin) atomic orbitals are all under 0.002 μB.", "The dipolar part is summed over the spin density of the run without spin–orbit coupling. It leaves out each atom's field on itself, taking an atom to be all the points that lie nearest to it. With touching spheres as the atoms, it would be −0.0058 meV per magnetic atom, in place of +0.0062.", "In its projected form, r²SCAN sees the spin density only along the direction that is being tested, so a tilt of the spins away from that direction has no exchange field.", "The finest k-mesh has 216 points, with a smearing of 0.05 eV. The directions are compared by their free energies at that smearing. The PAW data and the cutoff, of 594 eV, are the defaults of the DFT code.", "The remaining notes are on the crystal's structure and ground state.", "The magnetic order is undecided, since the lowest states are too close to rank with confidence."]}, "run_times": {"this_property": ["r²SCAN single point (22 atoms, 3×3×3 k-mesh, spin-polarised): 24 s on 4 vCPUs (Intel Xeon).", "NumPy and SciPy, dipolar sum over the spin density: 31 s on 4 vCPUs (Intel Xeon).", "r²SCAN single point with force-theorem magnetic anisotropy, continued from the converged state (22 atoms, 3×3×3 k-mesh, 6×6×6 k-mesh for the non-self-consistent bands, spin-polarised): 3.1 min on 4 vCPUs (Intel Xeon).", "Together these used 16 vCPU-minutes."]}}